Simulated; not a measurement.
{"formula": "CaNi2As2", "space_group": "I4/mmm", "property": "surface energy and work function", "of": {"face": "(0 0 1)", "termination": "half a plane of Ca, with As at 1.31 Å beneath it as cut"}, "method": {"name": "r²SCAN on a slab", "program": "dft", "known_error": "In our r²SCAN tests, work functions were 0.2 eV too low on average and up to 0.7 (37 faces of 16 crystals), and five elements' mean surface energies within 21% of measurement; compounds' are untested."}, "notes": ["The surface stress is rough: in our test on one face of a metal, it went from 0.8 to 1.9 N/m with the mesh and the thickness.", "The cut leaves half of one plane on each side, and a face that ends in a whole plane can have very different values.", "The cut breaks 24.3 Ca–As (3.15 Å) and 6.1 As–As (2.63 Å) bonds per nm², for the two new faces together.", "The slab is bare and stoichiometric. A learned potential (PET-OMat) chose its cut and starting positions, from which r²SCAN relaxed it. A reconstruction may have been missed, and no other thickness was tried."], "structure": {"cell": {"a": 4.055, "c": 9.935}, "sites": [["Ca", "2a", 0, 0, 0], ["Ni", "4d", 0, 0.5, 0.25], ["As", "4e", 0, 0, 0.3678]], "relaxed_in": "r²SCAN", "starting_structure": "a calculated one from the Materials Project", "slab": {"atoms": 30, "thickness_A": 14.9, "surface_cell": {"a": 4.06, "b": 8.11, "gamma": 90.0}}}, "values": {"surface_energy_J_per_m2": 0.88, "work_function_eV": 2.51, "tensile_surface_stress_averaged_over_directions_N_per_m": 1.3, "outer_atoms_move_out_from_slab_middle_A": {"Ca": -0.34}}, "ground_state": {"method": "r²SCAN", "program": "dft", "energy_above_hull_meV_per_atom": 0, "magnetic_order": "none"}, "notes_on_the_results": {"notes": ["Another cut of this face gives 0.9 J/m², as the mean of its two sides."]}, "run_times": {"this_property": ["The learned potential PET-OMat, first guess at the structure, which DFT may not use (5 atoms): 9 s on 4 vCPUs (Intel Xeon).", "The learned potential PET-OMat, screening and relaxations of candidate slabs, 3 runs (at most 112 atoms): from 40 s (1 face) to 1.8 min (12 faces) on 16 vCPUs, summing to 3.3 min.", "r²SCAN relaxation in a fixed cell, 5 runs (cell with vacuum): from 29 s (20 atoms, 81 k-points, 5 steps) to 80 s (40 atoms, 36 k-points, 5 steps) on 16 vCPUs (AMD EPYC), summing to 4.9 min.", "r²SCAN single point, 7 runs: from 19 s (10 atoms, 1,372 k-points) to 84 s (30 atoms, 98 k-points, cell with vacuum) on 16 vCPUs (AMD EPYC), summing to 5.8 min.", "r²SCAN single point, 2 runs (5 atoms): 48 s (3,528 k-points) and 62 s (2,548 k-points) on 4 vCPUs (AMD EPYC).", "Together these used 3.9 vCPU-hours.", "These runs were for 5 cuts of its faces together."]}}